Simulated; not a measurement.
{"formula": "SnGeOF2", "space_group": "C2/m", "property": "shifts of the vibrations at Γ with pressure", "method": {"name": "harmonic modes at Γ, from force constants by displacements in r²SCAN+rVV10, in cells with 2% less and more volume, with the shape and atoms relaxed", "program": "The DFT code, with our own scripts for the modes and their slopes", "known_error": "In our tests on 14 insulators without moments, half of 62 measured slopes, all under 10 cm⁻¹ per GPa, were met within 0.4, and nine in ten within 1.1."}, "notes": ["A Grüneisen parameter is −d ln ν/d ln V, and a slope is that times the frequency over the bulk modulus, both at zero pressure and 0 K.", "In our tests, two codes' Grüneisen parameters differed by up to 0.15 for lines above 170 cm⁻¹, and mostly by up to 0.4 for those from 90 to 150, and none under 90 was compared. For a line near 90 cm⁻¹ that pressure softens fast, they were −5.9 and −4.4.", "Polar modes are taken at their transverse frequencies.", "The cell's angles change too, so the axes' changes needn't add up to the volume's.", "The values leave out spin–orbit coupling.", "The remaining notes are on the crystal's structure and ground state.", "The gap in r²SCAN+rVV10 is typically 20 to 30% too narrow, by our tests."], "structure": {"cell": {"a": 8.972, "b": 7.93, "c": 4.856, "beta": 99.46}, "sites": [["Sn", "4g", 0, 0.2106, 0], ["Ge", "4i", 0.2717, 0, 0.5016], ["O", "4i", 0.1117, 0, 0.2104], ["F", "8j", 0.1771, 0.1693, 0.6989]], "relaxed_in": "r²SCAN+rVV10", "starting_structure": "a calculated one, made by putting other elements into a structure from the Materials Project or the Crystallography Open Database and relaxing it with the learned potential PET-OMat"}, "values": {"highest_mode_slope_cm-1_per_GPa": 8.1, "highest_mode_gruneisen_parameter": 0.23, "least_gruneisen_parameter_of_modes_from_50_cm-1": -0.46, "modes": [{"frequency_cm-1": 61, "symmetry": "Bg", "allowed_in": "Raman", "gruneisen_parameter": 1.7, "slope_cm-1_per_GPa": 5.3, "kinetic_energy_and_motion": "Sn 68%, Ge 26%"}, {"frequency_cm-1": 70, "symmetry": "Ag", "allowed_in": "Raman", "gruneisen_parameter": 0.4, "slope_cm-1_per_GPa": 1.4, "kinetic_energy_and_motion": "F 74%, O 25%"}, {"frequency_cm-1": 77, "symmetry": "Bg", "allowed_in": "Raman", "gruneisen_parameter": 1.2, "slope_cm-1_per_GPa": 4.6, "kinetic_energy_and_motion": "Sn 90%"}, {"frequency_cm-1": 102, "symmetry": "Au", "allowed_in": "infrared", "gruneisen_parameter": 0.1, "slope_cm-1_per_GPa": 0.4, "kinetic_energy_and_motion": "F 50%, Sn 26%, Ge 21%"}, {"frequency_cm-1": 105, "symmetry": "Bu", "allowed_in": "infrared", "gruneisen_parameter": 1.0, "slope_cm-1_per_GPa": 5.2, "kinetic_energy_and_motion": "F 46%, Sn 26%, Ge 22%"}, {"frequency_cm-1": 126, "symmetry": "Bu", "allowed_in": "infrared", "gruneisen_parameter": 0.5, "slope_cm-1_per_GPa": 3.2, "kinetic_energy_and_motion": "F 52%, Sn 33%"}, {"frequency_cm-1": 129, "symmetry": "Ag", "allowed_in": "Raman", "gruneisen_parameter": 0.6, "slope_cm-1_per_GPa": 3.6, "kinetic_energy_and_motion": "Ge 72%"}, {"frequency_cm-1": 138, "symmetry": "Bg", "allowed_in": "Raman", "gruneisen_parameter": 1.3, "slope_cm-1_per_GPa": 9.0, "kinetic_energy_and_motion": "F 67%, Sn 19%"}, {"frequency_cm-1": 146, "symmetry": "Bg", "allowed_in": "Raman", "gruneisen_parameter": 0.8, "slope_cm-1_per_GPa": 5.8, "kinetic_energy_and_motion": "F 78%"}, {"frequency_cm-1": 146, "symmetry": "Ag", "allowed_in": "Raman", "gruneisen_parameter": 0.1, "slope_cm-1_per_GPa": 0.4, "kinetic_energy_and_motion": "Ge 59%, Sn 35%"}, {"frequency_cm-1": 150, "symmetry": "Au", "allowed_in": "infrared", "gruneisen_parameter": 0.4, "slope_cm-1_per_GPa": 3.3, "kinetic_energy_and_motion": "F 92%"}, {"frequency_cm-1": 172, "symmetry": "Au", "allowed_in": "infrared", "gruneisen_parameter": -0.13, "slope_cm-1_per_GPa": -1.2, "kinetic_energy_and_motion": "F 52%, Ge 36%"}, {"frequency_cm-1": 193, "symmetry": "Bg", "allowed_in": "Raman", "gruneisen_parameter": 1.45, "slope_cm-1_per_GPa": 14.4, "kinetic_energy_and_motion": "F 73%, Ge 20%"}, {"frequency_cm-1": 198, "symmetry": "Bu", "allowed_in": "infrared", "gruneisen_parameter": 0.12, "slope_cm-1_per_GPa": 1.2, "kinetic_energy_and_motion": "Ge 33%, Sn 32%, F 21%"}, {"frequency_cm-1": 227, "symmetry": "Ag", "allowed_in": "Raman", "gruneisen_parameter": 0.22, "slope_cm-1_per_GPa": 2.5, "kinetic_energy_and_motion": "Sn 50%, Ge 24%, O 16%"}, {"frequency_cm-1": 246, "symmetry": "Bu", "allowed_in": "infrared", "gruneisen_parameter": 0.32, "slope_cm-1_per_GPa": 4.1, "kinetic_energy_and_motion": "F 54%, Ge 34%"}, {"frequency_cm-1": 260, "symmetry": "Ag", "allowed_in": "Raman", "gruneisen_parameter": 0.62, "slope_cm-1_per_GPa": 8.3, "kinetic_energy_and_motion": "F 90%"}, {"frequency_cm-1": 292, "symmetry": "Bu", "allowed_in": "infrared", "gruneisen_parameter": 0.09, "slope_cm-1_per_GPa": 1.4, "kinetic_energy_and_motion": "O 60%, F 22%, Ge 16%"}, {"frequency_cm-1": 323, "symmetry": "Ag", "allowed_in": "Raman", "gruneisen_parameter": 0.12, "slope_cm-1_per_GPa": 2.0, "kinetic_energy_and_motion": "O 44%, F 27%, Ge 22%"}, {"frequency_cm-1": 339, "symmetry": "Bg", "allowed_in": "Raman", "gruneisen_parameter": -0.35, "slope_cm-1_per_GPa": -6.2, "kinetic_energy_and_motion": "F 70%, Ge 27%; stretches Ge–F"}, {"frequency_cm-1": 345, "symmetry": "Au", "allowed_in": "infrared", "gruneisen_parameter": -0.46, "slope_cm-1_per_GPa": -8.2, "kinetic_energy_and_motion": "F 86%; stretches Ge–F"}, {"frequency_cm-1": 371, "symmetry": "Bu", "allowed_in": "infrared", "gruneisen_parameter": -0.31, "slope_cm-1_per_GPa": -5.9, "kinetic_energy_and_motion": "F 68%, Ge 24%; stretches Ge–F"}, {"frequency_cm-1": 389, "symmetry": "Ag", "allowed_in": "Raman", "gruneisen_parameter": -0.34, "slope_cm-1_per_GPa": -6.8, "kinetic_energy_and_motion": "F 80%, Ge 16%; stretches Ge–F"}, {"frequency_cm-1": 430, "symmetry": "Bg", "allowed_in": "Raman", "gruneisen_parameter": 0.28, "slope_cm-1_per_GPa": 6.2, "kinetic_energy_and_motion": "O 95%"}, {"frequency_cm-1": 494, "symmetry": "Au", "allowed_in": "infrared", "gruneisen_parameter": -0.07, "slope_cm-1_per_GPa": -1.8, "kinetic_energy_and_motion": "O 87%"}, {"frequency_cm-1": 584, "symmetry": "Bu", "allowed_in": "infrared", "gruneisen_parameter": 0.13, "slope_cm-1_per_GPa": 3.9, "kinetic_energy_and_motion": "O 83%; stretches Ge–O"}, {"frequency_cm-1": 673, "symmetry": "Ag", "allowed_in": "Raman", "gruneisen_parameter": 0.23, "slope_cm-1_per_GPa": 8.1, "kinetic_energy_and_motion": "O 91%; stretches Ge–O"}], "bulk_modulus_GPa": 19, "percent_change_of_axes_for_1_percent_of_volume": {"a": 0.37, "b": 0.56, "c": 0.06}}, "ground_state": {"method": "r²SCAN+rVV10", "program": "dft", "energy_above_hull_meV_per_atom": 85, "magnetic_order": "none"}, "notes_on_the_results": {"notes": ["A separate calculation of its harmonic spectrum, by frozen waves, found no imaginary mode at its own wavevectors."]}, "run_times": {"this_property": ["r²SCAN+rVV10 relaxation in a fixed cell, 9 runs (10 atoms, 250 k-points): from 10 s (3 steps) to 19 s (7 steps) on 16 vCPUs (AMD EPYC), summing to 2.1 min.", "r²SCAN+rVV10 finite-difference Γ-point phonons with their ground state, 3 runs (10 atoms, 60 k-points): 21 to 48 s each on 16 vCPUs, summing to 92 s.", "Together these used 59 vCPU-minutes."]}}